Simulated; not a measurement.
{"formula": "Mo12Al3Si", "space_group": "Pmmm", "property": "electric field gradients and quadrupole couplings", "method": {"name": "r²SCAN", "program": "dft", "known_error": "In our tests on 74 crystals, 83 quadrupole couplings of various elements lay typically 10% from the measured ones, and within 25% four times in five, though small ones can be far off."}, "notes": ["The gradients are for atoms at rest. Vzz is the tensor's principal value of largest size. A coupling is the size of eQVzz/h, for the isotope's tabulated quadrupole moment Q (Stone, IAEA, INDC(NDS)-0833, 2021). A site's number counts its element's sites in the structure's order."], "caution": "Some of these results are doubtful; see the notes after them.", "values": {"sites": {"Mo1": {"Vzz_1e21_V_per_m2": 10.5, "asymmetry": 0.06, "isotope": "95Mo", "quadrupole_coupling_size_MHz": 5.59, "highest_NQR_line_MHz": 1.68}, "Mo2": {"Vzz_1e21_V_per_m2": 8.43, "asymmetry": 0.52, "isotope": "95Mo", "quadrupole_coupling_size_MHz": 4.48, "highest_NQR_line_MHz": 1.28}, "Mo3": {"Vzz_1e21_V_per_m2": 10.7, "asymmetry": 0.01, "isotope": "95Mo", "quadrupole_coupling_size_MHz": 5.68, "highest_NQR_line_MHz": 1.7}, "Mo4": {"Vzz_1e21_V_per_m2": 8.45, "asymmetry": 0.41, "isotope": "95Mo", "quadrupole_coupling_size_MHz": 4.49, "highest_NQR_line_MHz": 1.31}, "Mo5": {"Vzz_1e21_V_per_m2": 9.41, "asymmetry": 0.19, "isotope": "95Mo", "quadrupole_coupling_size_MHz": 5.01, "highest_NQR_line_MHz": 1.49}, "Al1": {"Vzz_1e21_V_per_m2": 0.14, "asymmetry": 0.27, "Vzz_axis": "along c", "isotope": "27Al", "quadrupole_coupling_size_MHz": 0.488, "highest_NQR_line_MHz": 0.144}, "Al2": {"Vzz_1e21_V_per_m2": 0.01}, "Si": {"Vzz_1e21_V_per_m2": -0.21, "asymmetry": 0.45}}}, "structure": {"cell": {"a": 4.932, "b": 4.932, "c": 9.86}, "sites": [["Mo", "2i", 0.2505, 0, 0], ["Mo", "2j", 0.2513, 0, 0.5], ["Mo", "2r", 0, 0.5, 0.1248], ["Mo", "2r", 0, 0.5, 0.3761], ["Mo", "4v", 0.5, 0.2508, 0.2523], ["Al", "1f", 0.5, 0.5, 0], ["Al", "2q", 0, 0, 0.25], ["Si", "1h", 0.5, 0.5, 0.5]], "relaxed_in": "r²SCAN", "starting_structure": "a calculated one from the Materials Project"}, "ground_state": {"method": "r²SCAN", "program": "dft", "energy_above_hull_meV_per_atom": 1, "magnetic_order": "none"}, "notes_on_the_results": {"notes": ["At Al1, a coarser mesh of k-points changes the gradient by 6%.", "At Al2, a coarser mesh of k-points changes the gradient by 81%.", "By Löwdin's projections, Al1's p orbital along the axis of Vzz holds 0.81 electrons, and the two across it 0.81 each on average; Al2's p orbital along the axis of Vzz holds 0.81 electrons, and the two across it 0.81 each on average. These counts move charge from anions to cations, so they compare only between sites with like neighbours, and to about 0.03 electron. In our tests an imbalance of under 0.2 electron followed the gradient poorly.", "At Mo1, Mo2, Mo3, Mo4, Mo5 and Si, a coarser mesh of k-points may change the gradient by up to a quarter, or by 0.04 × 10²¹ V/m² where it is small.", "At Al2 the asymmetry comes out as 0.16, with Vzz along b, and 27Al's coupling and highest NQR line as 0.04 and 0.012 MHz. Only Vzz is given as a value, and it shows only that the gradient is near zero, since in a metal so small a one may be mostly the k-mesh's noise."]}, "run_times": {"this_property": ["r²SCAN single point with electric field gradients, 2 runs (16 atoms): 11 s (392 k-points) and 17 s (800 k-points) on 16 vCPUs (AMD EPYC).", "r²SCAN single point (16 atoms, 392 k-points): 17 s on 16 vCPUs (AMD EPYC).", "Together these used 12 vCPU-minutes."]}}